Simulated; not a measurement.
{"formula": "CuI", "space_group": "P3m1", "property": "orbital make-up of the electronic states", "method": {"name": "r²SCAN+rVV10, with Löwdin's projections of the states", "program": "our DFT code", "known_error": "In our tests on 61 crystals, our DFT code and VASP agreed within 0.05 eV on a centre and 1 point on a share nine times in ten, but another choice of orbitals often changes a share by 10 to 60% of itself, and typically moves a centre by 0.1 eV, or by 0.3 for an early metal's d and 0.7 for a metal's p."}, "notes": ["Our DFT code projects the states on free atoms' orbitals, made orthogonal by Löwdin's method, and our own script averages over energy, so counts and shares are approximate.", "A shell's centre is the mean energy of the middle 80% of its filled states, over all its element's atoms, and its marks are the means around their 10% and 90% points. Its count includes its share of the bonds, so a formally empty shell has one too.", "Energies are from the valence-band top, and states are counted down to −12 eV, or −17 for I 5p. A shell may have gaps between its marks, so its centre is a mean and needn't be a level. Weight in a distant band can pull a mark far out, and the centre too.", "The shares of the highest filled and the lowest empty state are means over any states that are degenerate with them. Those within 0.3 eV can differ, since a flatter band nearby can outweigh that state.", "These states are calculated without spin–orbit coupling, which would split I 5p.", "The remaining notes are on the crystal's structure and ground state.", "r²SCAN binds monovalent Cu in halides too weakly against divalent Cu and the metal, by 0.3 to 0.5 eV for each Cu atom in our tests against measurement. So it makes the real CuCl, CuBr and CuI unstable, and halides with less Cu too stable.", "r²SCAN+rVV10 puts Cu's and Ag's filled d levels too high, so such a compound's gap is typically 1 to 2 eV too narrow, and can close.", "With spin–orbit coupling a gap in r²SCAN+rVV10 is usually too narrow, so it needn't be nearer the real one than the gap without."], "caution": "Some of these results are doubtful; see the notes after them.", "structure": {"cell": {"a": 4.098, "c": 21.589}, "sites": [["Cu", "1a", 0, 0, 0], ["Cu", "1a", 0, 0, 0.3338], ["Cu", "1a", 0, 0, 0.6669], ["Cu", "1b", "1/3", "2/3", 0.2718], ["Cu", "1b", "1/3", "2/3", 0.9379], ["Cu", "1c", "2/3", "1/3", 0.6048], ["I", "1a", 0, 0, 0.2146], ["I", "1a", 0, 0, 0.5477], ["I", "1a", 0, 0, 0.8808], ["I", "1b", "1/3", "2/3", 0.0573], ["I", "1b", "1/3", "2/3", 0.3911], ["I", "1c", "2/3", "1/3", 0.7242]], "relaxed_in": "r²SCAN+rVV10", "starting_structure": "a calculated one from the Materials Project"}, "values": {"filled_shells": {"Cu 3d": {"electrons_per_atom": 9.9, "centre_eV": -1.77, "lower_mark_eV": -3.4, "upper_mark_eV": -0.7}, "I 5p": {"electrons_per_atom": 5.4, "centre_eV": -3.53, "lower_mark_eV": -5.4, "upper_mark_eV": -0.6}}, "shares_within_0.3_eV_of_the_valence_band_top_percent": {"I 5p": 50, "Cu 3d": 49, "the rest": 1}, "shares_within_0.3_eV_of_the_conduction_band_bottom_percent": {"I 5p": 25, "Cu 3d": 2, "the rest": 74}, "shares_of_the_highest_filled_state_percent": {"I 5p": 61, "Cu 3d": 39}, "shares_of_the_lowest_empty_state_percent": {"I 5p": 22, "Cu 3d": 2, "the rest": 77}}, "ground_state": {"method": "r²SCAN+rVV10", "program": "our DFT code", "energy_above_hull_meV_per_atom": 13, "magnetic_order": "none"}, "notes_on_the_results": {"notes": ["The rest of the states lies in shells that aren't named, such as most elements' outer s, or in no orbital, as between the atoms. At the conduction-band bottom it is so large that the named shells are a poor description. Most metals' empty p shells aren't projected on, so their neighbours' counts and shares take in part of that weight."]}, "run_times": {"this_property": ["Our DFT code, r²SCAN+rVV10 single point with density of states (12 atoms, 147 k-points, 768-point k-mesh for the density of states): 45 s on 16 vCPUs (AMD EPYC)."]}}